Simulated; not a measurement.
{"formula": "MnFeSbO6", "space_group": "P4_2nm", "property": "phonon spectrum", "method": {"name": "harmonic phonons by finite displacements in r²SCAN+U", "program": "The DFT code for the forces and phonopy 4.13 for the interpolation, with our own scripts for the force constants and sums", "known_error": "In our tests of r²SCAN on magnetic insulators, mostly with a U, the highest optical frequency at Γ, without any longitudinal shift, was typically 1% from the measured one and at worst 35% (17 crystals), and the entropy, which lacks the spins' part, up to 22% too low (4)."}, "notes": ["The force constants are from frozen waves at 8 distinct wavevectors, on a superlattice that is at least 9 Å across.", "Its magnetic state has less symmetry than its space group, as has any distortion that comes with it, which can split modes, and where it makes two kinds of one named point, the softer is listed.", "The LO–TO splitting is from Born charges and ε∞ found by perturbation theory with PBEsol+U, on the crystal as relaxed in PBEsol+U, with a U of 3.5 eV on Fe and 3.9 eV on Mn, so the longitudinal modes and the highest frequency are less sure than the rest.", "On a superlattice under 10 Å across the displacements may be off by 5% or more, since it has few of the long waves on which they rest.", "The sums over the modes are given whether or not the crystal survives to each temperature, and leave out anharmonicity, thermal expansion and the spins' part.", "An instability between the calculated wavevectors could be missed, as could a weak one to a uniform strain.", "The Debye temperature is that of a Debye spectrum with the same mean frequency, and can lie far from the usual one, which rests on the sound waves.", "The dispersion's lines are in the reciprocal axes of the conventional cell, and run from Γ up to the wave that doubles the primitive cell. A point with * is interpolated, which is least sure for the lowest branches, and can make a real mode imaginary. At ζ = 0 the longitudinal modes have their shift for that direction. On a superlattice under 10 Å across, a low mode with * can be off by half or more, as one was in our test of HfVGe. The moments make some equivalent directions unlike. Each line is only one of those, and its indices don't say which.", "The values leave out spin–orbit coupling.", "The remaining notes are on the crystal's structure and ground state.", "In our tests on oxides, the gap in r²SCAN with a U missed measured ones by 0.5 eV on average, and was about as often too wide as too narrow.", "r²SCAN+U can choose the wrong magnetic order, or give one to a crystal that really has none."], "structure": {"cell": {"a": 4.563, "c": 9.05}, "sites": [["Mn", "2a", 0, 0, 0], ["Fe", "2a", 0, 0, 0.3322], ["Sb", "2a", 0, 0, 0.6654], ["O", "4c", 0.192, 0.192, 0.1604], ["O", "4c", 0.1896, 0.1896, 0.8381], ["O", "4c", 0.2028, 0.2028, 0.501]], "relaxed_in": "r²SCAN+U (U = 1.7 eV on Mn and 2.5 eV on Fe)", "starting_structure": "a guess, made by putting other elements into another crystal's structure, and relaxing or resizing it with learned potentials"}, "values": {"has_imaginary_modes": false, "highest_frequency_cm-1": 773, "optical_frequencies_at_gamma_cm-1": [124, 124, 128, 167, 167, 183, 212, 239, 239, 258, 258, 264, 280, 291, 291, 299, 300, 319, 329, 337, 337, 343, 360, 360, 369, 382, 407, 463, 464, 469, 484, 484, 523, 523, 532, 550, 560, 562, 575, 577, 586, 607, 630, 630, 636, 645, 675, 715, 725, 738, 770], "frequencies_at_zone_boundary_cm-1": {"Z": [79, 79, 81, 81, 155, 155, 163, 163, 179, 179, 225, 225, 255, 255, 270, 270, 288, 288, 296, 296, 308, 308, 338, 338, 364, 364, 381, 381, 398, 398, 463, 463, 487, 487, 519, 519, 542, 542, 559, 559, 580, 580, 592, 592, 629, 629, 639, 639, 684, 684, 717, 717, 760, 760], "M": [112, 112, 122, 122, 147, 147, 185, 185, 210, 210, 231, 231, 269, 269, 271, 271, 282, 282, 294, 294, 308, 308, 311, 311, 363, 363, 369, 369, 402, 402, 467, 467, 499, 499, 504, 504, 528, 528, 536, 536, 540, 540, 573, 573, 579, 579, 630, 630, 725, 725, 728, 728, 749, 749], "A": [114, 114, 125, 125, 164, 164, 188, 201, 237, 237, 244, 246, 247, 255, 266, 266, 266, 273, 278, 282, 282, 284, 293, 294, 371, 371, 386, 389, 413, 413, 467, 468, 503, 503, 508, 512, 516, 523, 526, 528, 533, 554, 570, 571, 585, 585, 629, 629, 721, 722, 730, 734, 744, 753], "X": [136, 136, 159, 159, 176, 176, 185, 185, 198, 199, 202, 203, 245, 247, 251, 253, 264, 266, 306, 309, 320, 321, 334, 334, 349, 349, 375, 375, 399, 401, 467, 474, 491, 493, 503, 508, 521, 521, 545, 545, 555, 556, 604, 608, 637, 640, 653, 653, 700, 702, 712, 712, 760, 773], "R": [144, 145, 157, 157, 173, 174, 184, 184, 197, 198, 217, 218, 247, 247, 259, 259, 278, 279, 291, 292, 296, 299, 321, 321, 357, 359, 371, 372, 410, 412, 472, 474, 491, 492, 509, 513, 516, 518, 539, 542, 562, 563, 610, 610, 630, 634, 652, 653, 691, 692, 739, 741, 747, 748]}, "dispersion_cm-1": {"(ζ, 0, 0)": {"ζ = 0": [0, 0, 0, 124, 124, 128, 167, 167, 183, 212, 239, 241, 258, 264, 277, 280, 291, 293, 300, 309, 319, 329, 337, 340, 343, 360, 368, 381, 397, 407, 464, 469, 474, 484, 484, 523, 532, 545, 551, 560, 563, 577, 582, 592, 607, 630, 636, 645, 675, 715, 724, 727, 738, 770], "ζ = 1/4*": [79, 104, 122, 131, 141, 162, 164, 178, 180, 212, 221, 224, 246, 254, 263, 279, 283, 283, 301, 304, 327, 329, 333, 342, 343, 356, 370, 376, 400, 403, 470, 472, 484, 485, 490, 518, 524, 533, 548, 550, 555, 568, 601, 601, 608, 642, 643, 661, 680, 701, 719, 732, 744, 771], "ζ = 1/2": [136, 136, 159, 159, 176, 176, 185, 185, 198, 198, 202, 202, 246, 246, 251, 251, 265, 265, 308, 308, 320, 320, 334, 334, 349, 349, 375, 375, 401, 401, 470, 470, 492, 492, 506, 506, 521, 521, 545, 545, 556, 556, 606, 606, 639, 639, 653, 653, 702, 702, 712, 712, 766, 766]}, "(ζ, ζ, 0)": {"ζ = 0": [0, 0, 0, 124, 124, 128, 167, 167, 183, 212, 239, 241, 258, 264, 277, 280, 291, 293, 299, 309, 319, 329, 337, 341, 343, 360, 368, 381, 397, 407, 464, 469, 474, 484, 485, 523, 532, 545, 551, 561, 563, 576, 584, 591, 607, 630, 636, 645, 675, 715, 724, 727, 738, 770], "ζ = 1/4*": [85, 104, 121, 155, 159, 176, 177, 190, 192, 204, 214, 219, 236, 252, 264, 272, 284, 285, 298, 302, 314, 326, 330, 340, 342, 354, 377, 378, 393, 405, 470, 473, 485, 491, 494, 510, 520, 533, 540, 543, 570, 571, 575, 581, 623, 629, 638, 646, 691, 696, 728, 736, 753, 767], "ζ = 1/2": [112, 112, 122, 122, 147, 147, 185, 185, 210, 210, 231, 231, 269, 269, 271, 271, 282, 282, 294, 294, 308, 308, 311, 311, 363, 363, 369, 369, 402, 402, 467, 467, 499, 499, 504, 504, 528, 528, 536, 536, 540, 540, 573, 573, 579, 579, 630, 630, 725, 725, 728, 728, 749, 749]}, "(0, 0, ζ)": {"ζ = 0": [0, 0, 0, 124, 124, 128, 167, 167, 183, 212, 239, 239, 258, 258, 264, 280, 291, 291, 299, 300, 321, 329, 337, 337, 343, 360, 360, 379, 382, 407, 464, 464, 484, 484, 523, 523, 532, 549, 560, 562, 575, 577, 582, 607, 630, 630, 636, 644, 655, 675, 715, 725, 741, 770], "ζ = 1/4*": [42, 42, 81, 110, 110, 138, 173, 173, 192, 193, 231, 231, 247, 265, 265, 281, 289, 290, 296, 297, 298, 331, 337, 338, 356, 362, 362, 386, 388, 405, 463, 463, 485, 485, 521, 521, 535, 548, 560, 560, 578, 578, 585, 600, 629, 629, 638, 641, 669, 681, 717, 720, 748, 767], "ζ = 1/2": [79, 79, 81, 81, 155, 155, 163, 163, 179, 179, 225, 225, 255, 255, 270, 270, 288, 288, 296, 296, 308, 308, 338, 338, 364, 364, 381, 381, 398, 398, 463, 463, 487, 487, 519, 519, 542, 542, 559, 559, 580, 580, 592, 592, 629, 629, 639, 639, 684, 684, 717, 717, 760, 760]}}, "density_of_states": {"bin_width_cm-1": 40, "percent_of_modes": [0, 0, 2, 6, 8, 7, 7, 10, 6, 6, 3, 4, 8, 8, 5, 6, 3, 4, 6, 1]}, "mean_frequency_cm-1": 408, "mean_frequency_by_element_cm-1": {"Mn": 336, "Fe": 254, "Sb": 234, "O": 474}, "debye_temperature_of_the_mean_frequency_K": 782, "widest_gap_cm-1": 50, "branch_groups": [{"branches": 30, "range_cm-1": [0, 413], "kinetic_energy_percent": {"O": 46, "Fe": 19, "Sb": 18, "Mn": 17}}, {"branches": 24, "range_cm-1": [463, 773], "kinetic_energy_percent": {"O": 92}}], "zero_point_energy_meV_per_atom": 75.8, "vibrational_free_energy_meV_per_atom": {"50 K": 76, "100 K": 75, "200 K": 69, "298 K": 57, "600 K": -16, "1000 K": -167}, "vibrational_entropy_J_per_K_mol_atoms": {"50 K": 0.4, "100 K": 2.6, "200 K": 9.1, "298 K": 15.4, "600 K": 29.9, "1000 K": 41.9}, "isochoric_heat_capacity_J_per_K_mol_atoms": {"50 K": 1.4, "100 K": 5.6, "200 K": 13.4, "298 K": 17.9, "600 K": 22.7, "1000 K": 24.1}, "isochoric_specific_heat_at_298_K_J_per_g_K": 0.491, "mean_on_site_force_constant_N_per_m": {"Mn": 425, "Fe": 253, "Sb": 534, "O": 242}, "rms_displacement_along_one_axis_at_298_K_Å": {"Mn": 0.051, "Fe": 0.06, "Sb": 0.05, "O": 0.07}, "rms_displacement_along_one_axis_at_0_K_Å": {"Mn": 0.033, "Fe": 0.038, "Sb": 0.028, "O": 0.052}, "rms_displacement_by_axis_at_298_K_Å": {"Mn": {"c": 0.048, "perpendicular to c": 0.052}, "Fe": {"c": 0.053, "perpendicular to c": 0.064}, "Sb": {"c": 0.046, "perpendicular to c": 0.051}, "O": {"c": 0.061, "perpendicular to c": 0.073}}}, "ground_state": {"method": "r²SCAN+U", "program": "dft", "energy_above_hull_meV_per_atom": 8, "magnetic_order": "antiferromagnetic"}, "notes_on_the_results": {"notes": ["The optical frequencies at Γ are without the shift of the longitudinal modes, which takes none above the highest.", "The zone's boundary is listed only where a wave doubles the cell. The softest mode there has 42% of its kinetic energy on Sb, 22% on Fe, 22% on O and 15% on Mn, and moves the atoms mostly perpendicular to c.", "The forces are those of its calculated antiferromagnetic order at 0 K."]}, "run_times": {"this_property": ["r²SCAN+U single point, 244 runs (spin-polarised): from 23 s (36 atoms, 64 k-points) to 81 s (72 atoms, 32 k-points) on 16 vCPUs, summing to 3.8 h.", "PBEsol+U single point (36 atoms, 24 k-points, spin-polarised): 33 s on 4 vCPUs (AMD EPYC).", "PBEsol+U single point (36 atoms, 96 k-points, spin-polarised): 37 s on 16 vCPUs (AMD EPYC).", "PBEsol+U relaxation (36 atoms, 24 k-points, spin-polarised, 6 steps): 33 s on 16 vCPUs (AMD EPYC).", "PBEsol+U single point with band energies, 2 runs (36 atoms, 96 k-points, spin-polarised): 50 s (bands at 15 k-points) and 57 s (bands at 67 k-points) on 16 vCPUs (AMD EPYC).", "PBEsol+U DFPT permittivity and Born charges with their ground state (36 atoms, 72 k-points, further k-points of its own for the field's response, spin-polarised): 2.3 min on 16 vCPUs (AMD EPYC).", "phonopy, phonon spectrum and thermal properties from given force constants (18 atoms): 5 s on 4 vCPUs (AMD EPYC).", "phonopy, phonon density of states from given force constants (18 atoms): 4 s on 4 vCPUs (AMD EPYC).", "phonopy, phonon dispersion from given force constants (18 atoms): 2 s on 4 vCPUs (AMD EPYC).", "Together these used 62 vCPU-hours."]}}